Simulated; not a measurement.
{"formula": "NdPmBr3", "space_group": "C2/m", "property": "refractive index and optical absorption", "method": {"name": "r²SCAN+rVV10 by independent particles, moved to HSE06's gap, without excitons, local fields, phonons or spin–orbit coupling", "program": "our DFT code", "known_error": "We have no test with 4f electrons held in the core, and in our tests on 54 other crystals with direct gaps over 1.2 eV, it missed the refractive index measured below the gap by 3% on average."}, "notes": ["The 4f electrons of Nd and Pm are held in the core, so every transition from or to them is missing, and the real crystal can absorb light below these onsets.", "The onsets share the error of HSE06's gap. In our tests on six semiconductors with 4f electrons in the core, HSE06's gap was narrower than the measured one, mostly an edge of absorption, by 0.35 eV on average and by up to 0.6.", "Coordinates of k are in the reciprocal axes of the conventional cell.", "The remaining notes are on the crystal's structure and ground state.", "Nd and Pm are calculated as trivalent, with their 4f electrons held in the core, so those moments and levels are left out. Their PAW files are pslibrary's, regenerated with an added f projector that was set by agreement with VASP."], "caution": "The crystal's structure or ground state is in some doubt; see the notes after the results.", "values": {"refractive_index_at_long_wavelengths": 2.85, "electronic_permittivity": 8.12, "refractive_index_at_589_nm": 2.92, "refractive_index_at_589_nm_by_polarisation": {"at 57° from a": 2.31, "at 29° from c": 2.45, "along b": 3.85}, "birefringence_at_long_wavelengths": 0.233, "birefringence_at_589_nm": 1.536, "abbe_number": null, "onset_of_direct_absorption_at_1_per_μm_eV": 1.11, "onset_above_band_gap_eV": 0.16, "onset_of_direct_absorption_at_10_per_μm_eV": 1.32, "direct_absorption_at_589_nm_per_μm": 26, "efficiency_of_an_ideal_solar_cell_0.5_μm_thick_by_direct_absorption_percent": 26.3}, "structure": {"cell": {"a": 16.217, "b": 4.063, "c": 10.867, "beta": 117.89}, "sites": [["Nd", "4i", 0.1377, 0, 0.2918], ["Pm", "4i", 0.4129, 0, 0.0514], ["Br", "4i", 0.05, 0, 0.7302], ["Br", "4i", 0.2314, 0, 0.1185], ["Br", "4i", 0.3454, 0, 0.4875]], "relaxed_in": "r²SCAN+rVV10", "starting_structure": "a calculated one from the Alexandria database"}, "ground_state": {"method": "r²SCAN+rVV10", "program": "our DFT code", "energy_above_hull_meV_per_atom": 0, "magnetic_order_without_4f_moments": "none"}, "notes_on_the_results": {"notes": ["Every transition is moved up by 0.39 eV, which makes the least direct gap 1.11 eV, as in HSE06. The band gap in HSE06 is 0.95 eV, and without phonons nothing is absorbed between the two.", "The transition across r²SCAN+rVV10's least direct gap, at a point near k = (1, 0.41, 0), is weak: its Kane energy 2|p|²/m is 0.07 eV, as a mean over polarisations. No transition at that point up to 3.0 eV higher has a mean Kane energy of 1 eV.", "Some polarisation reaches 1 per μm at 1.11 eV, and at 1.24 eV all of them do, a spread of 0.13 eV. The first polarisation lies along b and the last nearly perpendicular to the ab plane, 90° apart.", "Up to 8 eV, the mean ε₂, smoothed by 0.1 eV, has peaks of 8.2 at 1.7 eV, 7.0 at 2.2 eV, 4.6 at 2.9 eV and 3.4 at 4.7 eV.", "Light of 589 nm lies above the direct gap, so the index there is the real part of a complex one, which we haven't tested and which can change fast with the wavelength. The mean index doesn't rise from 656 nm to 486, where it is 2.33 and 1.86, so it has no Abbe number.", "Sunlight (AM1.5G) offers 51.1 mA/cm² above the band gap of 0.95 eV, of which a film 500 nm thick on a mirror, with no reflection at its front, absorbs 43.7 by direct transitions. With only the radiative loss of a perfect absorber with that gap, a film's efficiency would be 26.3%.", "The remaining notes are on the crystal's structure and ground state.", "The crystal's strongest bonds, judged by their lengths, formed layers before its relaxation, and now form a three-dimensional network.", "Nd is really divalent in salts such as its diiodide, but is held trivalent here. This crystal's salt-forming anions can't take three electrons from each Nd, so it may really hold Nd²⁺, with another gap, volume and energy, or lie above a mixture that does. Going by its neighbours Nd and Sm, Pm is probably divalent in salts such as its diiodide, but is held trivalent here. This crystal's salt-forming anions can't take three electrons from each Pm, so it may really hold Pm²⁺, with another gap, volume and energy, or lie above a mixture that does."]}, "run_times": {"this_property": ["Our DFT code, HSE06 single point with band energies (10 atoms, 54 k-points, bands at 9 k-points): 7.3 min on 16 vCPUs (Intel Xeon).", "Our DFT code, r²SCAN+rVV10 single point with independent-particle optics (10 atoms, 108 k-points, 119 bands, k·p interpolation between the k-points): 2.4 min on 4 vCPUs (Intel Xeon).", "Our DFT code, r²SCAN+rVV10 single point with independent-particle optics (10 atoms, 108 k-points, 1 k-point for the optics, 37 empty bands): 1.8 min on 4 vCPUs (Intel Xeon).", "Together these used 2.2 vCPU-hours."]}}